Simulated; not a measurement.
{"formula": "Ce2BiO2", "space_group": "I4/mmm", "property": "Bader charges", "method": {"name": "r²SCAN, with Bader's analysis of the density", "program": "our DFT code", "known_error": "In our tests on over 100 crystals, our DFT code's and VASP's mean charges of an element differed by 0.01 e in the median, and by about 0.3 e at most, in perchlorates, where our DFT code's match a calculation with all the electrons."}, "notes": ["A Bader charge is not an oxidation state: in a salt it's usually smaller, and in an alloy it also counts how the atoms share the space.", "Our own script averages the atoms' charges, and gives any maximum of the density on a bond between two like atoms of a non-metal or metalloid to those atoms.", "Electrons between the atoms, as in an electride, count as an atom's unless the density has a maximum there.", "The values leave out spin–orbit coupling.", "The remaining notes are on the crystal's structure and ground state.", "r²SCAN leaves the 4f electron of trivalent Ce at the Fermi level, which can make an insulator a metal. A partly filled 4f shell has several states in r²SCAN, and a calculation can end in one that is up to 0.1 eV per atom above the lowest.", "Without a U, r²SCAN can turn an insulating oxide or halide with moments into a metal.", "r²SCAN can give a metal moments that are too large, or that the real one lacks, and can choose the wrong order."], "caution": "The crystal's structure or ground state is in some doubt; see the notes after the results.", "values": {"mean_charges_e": {"Ce": 1.95, "Bi": -1.26, "O": -1.33}, "mean_basin_volumes_Å3": {"Ce": 19.7, "Bi": 43.8, "O": 13.1}}, "structure": {"cell": {"a": 4.021, "c": 13.542}, "sites": [["Ce", "4e", 0, 0, 0.3388], ["Bi", "2a", 0, 0, 0], ["O", "4d", 0, 0.5, 0.25]], "relaxed_in": "r²SCAN", "starting_structure": "a measured one from the Crystallography Open Database"}, "ground_state": {"method": "r²SCAN", "program": "our DFT code", "energy_above_hull_meV_per_atom": 0, "magnetic_order": "ferromagnetic", "kind_of_order_is_decided_in_this_method": false}, "notes_on_the_results": {"notes": ["The remaining notes are on the crystal's structure and ground state.", "The magnetic order is undecided, since an order that lay near or below parallel spins in rougher runs has no final run on this structure.", "A distortion to a lower symmetry strains the crystal by up to 0.6% and shifts atoms by up to 0.03 Å, which is averaged out in the structure that is given."]}, "run_times": {"this_property": ["Our DFT code, r²SCAN single point with Bader charges (10 atoms, 400 k-points, spin-polarised): 1.9 min on 16 vCPUs (AMD EPYC)."]}}